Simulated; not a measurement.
{"formula": "LaInO3", "space_group": "P6_3cm", "property": "a calculation that gave no result", "of": {"calculation": "a search for hops in a learned potential", "settings": {"ion": "O", "by": "interstitial"}}, "method": {"name": "a search for hops in a learned potential, for the crystal as relaxed in r²SCAN", "program": "UPET 0.3.1, and the DFT code"}, "notes": ["The remaining notes are on the crystal's structure and ground state.", "The gap in r²SCAN is typically 20 to 30% too narrow, by our tests."], "structure": {"cell": {"a": 6.61, "c": 12.437}, "sites": [["La", "2a", 0, 0, 0], ["La", "4b", "1/3", "2/3", 0.0302], ["In", "6c", 0.3337, 0, 0.2682], ["O", "2a", 0, 0, 0.2886], ["O", "4b", "1/3", "2/3", 0.2524], ["O", "6c", 0.3136, 0, 0.1012], ["O", "6c", 0.3531, 0, 0.4347]], "relaxed_in": "r²SCAN", "starting_structure": "a calculated one from the Alexandria database"}, "ground_state": {"method": "r²SCAN", "program": "dft", "energy_above_hull_meV_per_atom": 25, "magnetic_order": "none"}, "notes_on_the_results": {"notes": ["No barrier is given for interstitial O, since the search in the learned potential failed to reach the saddle of a hop that may decide the barrier, and a second search, in PET-OMat, gave no sound path either. So DFT had no sound path to calculate. The search ran in the learned potential PET-MAD, in a supercell of 90 atoms that repeats every 11.4 Å, with the crystal's lattice held. The interstitial and its saddles were then relaxed again in a cell of 270 atoms (16.9 Å), whose energies are given. The potential has no notion of charge. The interstitial can rest in several forms. Form A is at (0.33, 0.33, 0.32), with 3 In at 2.12 Å, 3 La at 3.00 to 3.33 Å and 6 O at 2.50 to 2.80 Å. Form B, which is 0.02 eV higher, is at (0.00, 0.66, 0.21), with 3 In at 2.13 Å, 3 La at 3.03 to 3.39 Å and 6 O at 2.52 to 2.82 Å. Form C, which is 1.31 eV higher, is at (0.09, 0.09, 0.23), with 2 In at 2.14 to 2.34 Å and 1 O at 1.47 Å. Form D, which is 1.33 eV higher, is at (0.23, 0.64, 0.30), with 2 In at 2.15 to 2.32 Å and 1 O at 1.47 Å. Form F, which is 1.59 eV higher, is at (0.00, 0.56, 0.41), with 1 O at 1.48 Å. Form E is 1.54 eV higher. Energies are counted from the interstitial's lowest form. The interstitial's lowest hops are one from form A to form B, of 1.35 Å along c, with its saddle at 0.12 eV; one from form A to form B, in which 2 atoms move together, by 2.38 and 2.25 Å, at 0.26 eV; another from form A to form B, in which 2 atoms move together, by 2.38 and 2.25 Å, at 0.79 eV in the smaller cell; one from form B to form B, in which 2 atoms move together, by 2.71 and 2.56 Å, at 1.10 eV; one from form A to form F, of 1.27 Å, at 2.02 eV (1.36 in the smaller cell). A saddle that is given only for the smaller cell couldn't be followed into the larger. Of 80 candidate hops, 15 were followed to a saddle, and 7 of those proved to be several hops in a row. As the potential relaxes them, without DFT, the hops that it followed to a saddle cross the crystal in the ab plane at 0.26 eV, which is at best an upper limit. That figure doesn't count as a value. Halfway along, and roughly relaxed by the potential in the smaller cell, one hop whose saddle wasn't reached lies at 0.35 eV. The search broke down there, so that is no result. Its band had its highest image at 9.73 eV when given up, which is no result either. The search was then repeated with PET-OMat as the potential. As the potential relaxes them, without DFT, the hops that it followed to a saddle cross the crystal in the ab plane at 0.74 eV, which is at best an upper limit. That figure doesn't count as a value. Halfway along, and roughly relaxed by the potential in the smaller cell, one hop whose saddle wasn't reached lies at 0.34 eV. The search broke down there, so that is no result. Its band had its highest image at 0.63 eV when given up, which is no result either. Every barrier, place, length and energy here, but the perfect crystal's, comes from structures that the learned potential relaxed and DFT didn't. Fixed settings of the search for hops, unless a run says otherwise: BFGS relaxes the defect's forms to 0.015 eV/Å or for 150 steps, whichever comes first. Each hop is first relaxed halfway along, in up to 5 of the roomiest ways past the atoms in between. Only hops that may bear on a barrier, and a few more, get a band, by one of those ways. Another way gets one only if its middle lies below that band's top, so a lower way can be missed. A band starts with 5 to 9 images between its ends, and has springs of 1 eV/Å² and the improved tangent. FIRE moves it to 0.3 eV/Å or for 25 steps, and then, with its top image climbing and looser limits for the others, to 0.04 eV/Å or for 80 steps. A band that passes a resting place is split there. A top image that hasn't settled is then moved on its own, by BFGS. A hop is given up if its ends relax to other places, if over 0.12 eV/Å is left on its top image, or if an atom jumps over 2.2 Å between images. In a larger cell BFGS relaxes each form and saddle to 0.01 eV/Å or for 110 steps, with a saddle kept from moving along its unstable mode, or along its band if none is found. It counts as lost there if its fastest atom's distance to one of its 4 nearest neighbours changes by over 0.3 Å. Any band still running 120 minutes into the search is stopped, and so is any relaxation at 180 minutes. Fixed settings of the denser bands in PET-MAD: up to 12 hops that still have no saddle, and may decide the easiest path or the barrier that was asked for, get such bands from two starts, and keep the lower. Those have 7 to 35 images between their ends, whatever number the run has set, and springs of 5 eV/Å². FIRE moves them whole for up to 250 steps, and only then do their top images climb, by BFGS. They are given up 220 minutes into the search, and in this potential the search's other two limits on time are 180 minutes longer than usual. Within one search, any second potential only recalculates the energies, with no atom moved, and its figures aren't given here.", "The remaining notes are on the crystal's structure and ground state.", "The crystal lies 25 meV per atom above another structure of this formula, a measured one (COD 2013696) in space group Pnma."]}, "run_times": {"this_calculation": ["The learned potential PET-MAD, relaxations and nudged elastic bands for an interstitial's hops, then single points of the smaller cell in PET-OMat (91 atoms, at least 15 paths, minima and saddles relaxed again with 271 atoms): 4.6 h on 16 vCPUs (AMD EPYC).", "The learned potential PET-OMat, relaxations and nudged elastic bands for an interstitial's hops, then single points of the smaller cell in PET-MAD (91 atoms, at least 30 paths, minima and saddles relaxed again with 271 atoms): 4.3 h on 16 vCPUs (AMD EPYC).", "Together these used 142 vCPU-hours."]}}